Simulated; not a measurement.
{"formula": "PuAl3", "space_group": "P6_3/mmc", "property": "altermagnetism and spin splitting", "method": {"name": "r²SCAN", "program": "dft", "known_error": "Its classing of a given order agreed with a second analysis for all 137 antiferromagnets in our tests, so it is as sure as the calculated order and structure."}, "notes": ["These values belong to the calculated collinear order, which may well not be the real one, and another order would have others.", "The values leave out spin–orbit coupling.", "The remaining notes are on the crystal's structure and ground state.", "A partly filled 5f shell has several states in r²SCAN, and a calculation can end in one that is up to 0.1 eV per atom above the lowest, with another gap and another ranking of the magnetic orders. In our tests, r²SCAN's volumes for metals with moments on plutonium ran from 6% too small to 10% too large.", "The moments on plutonium are the spins alone, without the orbital moment, which opposes the spin and is usually as large or larger. The real moments on plutonium, and their order, may be quite different, and in many such metals they vanish. With five 5f electrons plutonium's real moment is about 1 μB at most, and with six it is zero, so a larger spin here doesn't mean a larger real moment.", "DFT can miss strong correlation in the 5f bands of plutonium, so the real states at the Fermi level may be quite different.", "r²SCAN can give a metal moments that are too large, or that the real one lacks, and can choose the wrong order."], "caution": "The crystal's structure or ground state is in some doubt; see the notes after the results.", "structure": {"cell": {"a": 6.074, "c": 14.456}, "sites": [["Pu", "2b", 0, 0, 0.25], ["Pu", "4f", "1/3", "2/3", 0.0881], ["Al", "6h", 0.5137, 0.0274, 0.25], ["Al", "12k", 0.1685, 0.337, 0.5829]], "relaxed_in": "r²SCAN", "starting_structure": "a calculated one from the Materials Project"}, "values": {"is_altermagnet": false, "largest_spin_moment_within_a_sphere_μB": 4.94, "best_other_order_less_best_altermagnet_meV_per_magnetic_atom": -103}, "ground_state": {"method": "r²SCAN", "program": "dft", "energy_above_hull_meV_per_atom": 7, "magnetic_order": "antiferromagnetic"}, "notes_on_the_results": {"notes": ["In the calculated order, spins are opposed in 2/3 of the Pu1–Pu2 pairs at 4.22 Å and in 2/3 of the Pu2–Pu2 pairs at 4.33 Å. An element's sites are numbered as they come in the structure. The real crystal's pattern can be another.", "It isn't an altermagnet, since a translation takes one spin's atoms to the other's, which makes the two spins' bands the same at every k-point. Of the orders that were searched, the best altermagnet lies 103 meV per Pu higher. That compares the best order of each sort on the structure and k-points of the search's rougher runs, and so leaves out what each gains by relaxing.", "The remaining notes are on the crystal's structure and ground state.", "The crystal lies 7 meV per atom above another structure of this formula, one from the Materials Project in space group R-3m.", "In its magnetic order, a distortion strains the crystal by up to 0.6% and shifts atoms by up to 0.07 Å, which is averaged out in the structure that is given."]}}